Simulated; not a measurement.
{"material": "ZnO with Mn on 25% of the cation sites, stress-free", "series": ["ZnO with 12 X on cation sites, in a cell of 48 formula units, stress-free: the element X changes", "ZnO with n Mn on cation sites, in a cell of 48 formula units, stress-free: the number n changes"], "method": "Plane-wave PAW DFT in our DFT code, with static nuclei, in a neutral periodic cell of 48 formula units, Zn36Mn12O48. Structures were searched with the learned potential PET-MAD, which also proposed the steps, and relaxed on r²SCAN+rVV10's forces at the k-point (¼, ¼, ¼). Values in r²SCAN, PBEsol and LDA are each relaxed again in that functional, on its own lattice, and HSE06's are single points on the r²SCAN+rVV10 structures. Energies, gaps and charges are taken on four k-points that include Γ, after a search for lower electronic states, which also tries spin in the main method, and in the others if the gap is narrow. A gap is between the last filled and the first empty level there, a defect's included. The smooth cutoff is centred at 570 eV, or 510 eV in HSE06. The cell's size and c/a are free, and it keeps its hexagonal shape. The cations are in one fixed quasi-random arrangement. The moments of Mn start high and parallel, and there is no Hubbard U. The search for lower states seldom changes that order, though opposed moments can lie lower, and by unlike amounts in different structures. Coordinations are Hoppe's effective ones, with their weighted bond lengths. The dopants' and vacancies' sites aren't searched again in the reversed state, so it can differ in energy. Uniform reversal is a climbing elastic band on which the columns of atoms along c are held in step. The atoms are otherwise free. A barrier is its top over the starting state. That top wasn't tested for a second unstable direction, so a lower way may lie beside it. The polarisation is half the charge that a reversal moves along c, by Berry phases. Those phases, and the images' and the reversed state's energies, are at (¼, ¼, ¼). The steepest slope is the field along c at which the band's own path would run downhill throughout. Nothing is relaxed in a field, so it only estimates the intrinsic coercive field. Real films switch by nuclei and moving walls, at lower fields. The free path holds no atoms, and its barrier depends on the cell's size. It was searched with PET-MAD, on which its way between the saddles rests. The other methods have only the saddle that is highest in the main one.", "known_errors": ["The checks against measurements give mean differences, for r²SCAN+rVV10 unless another method is named. Our marks were set beforehand. A value's is in brackets, and changes between compositions or stresses have to be within 50% of their size, with 80% going the right way.", "The polarisation, against the remanent one of AlScN, AlBN, AlYN, AlGdN, GaScN and ZnMgO films: 7% off on 15 values (mark 10%); the changes are 37% off; 6 of 6 go the right way. This met our marks.", "The steepest slope of a uniform reversal's energy against its polarisation, in stress-free cells, against alloy films' coercive fields: 4.0 times as large on 9 values (mark 50%). This missed our marks. In clamped AlScN it's 6 times. Films switch by nuclei and moving walls.", "That slope's relative changes, against those of coercive fields: the changes are 39% off; 12 of 14 go the right way. This met our marks.", "Barriers have no measured values. Other dopants weren't checked, nor the effects of vacancies.", "VASP's r²SCAN+rVV10 differs by 1% on 6 barriers (of 228 meV per formula unit on average).", "In undoped crystals, on 24 barriers (of 409 meV per formula unit on average), the differences from the RPA are 3% for r²SCAN+rVV10, 4% for r²SCAN, 8% for PBEsol, 4% for LDA and 2% for HSE06.", "The free path is searched twice, the second time harder, and the lower sound one is kept. ", "Our DFT code warns that the Berry phases' mesh is coarse, but 2×2×4 k-points changed 7 polarisations by 0.2% at most.", "Another quasi-random arrangement of the dopants changed 12 uniform barriers by 4% on average, and 19 meV per formula unit at most."], "doubts": ["Some of these results are doubtful; see the notes after them."], "starting_state": {"r²SCAN+rVV10": {"a_A": 3.261, "c_A": 5.238, "c_over_a": 1.607, "mean_u": 0.3804, "least_and_most_buckling_of_a_column_A": [0.56, 0.65], "volume_per_cation_site_A3": 24.12, "by_element": {"Zn": {"coordination": 4.0, "bond_A": 1.97, "bader_charge_e": 1.28}, "Mn": {"coordination": 4.0, "bond_A": 2.037, "bader_charge_e": 1.43}, "O": {"coordination": 4.0, "bond_A": 1.985, "bader_charge_e": -1.32}}, "moment_muB": 60.0}, "gap_eV": {"r²SCAN+rVV10": 0.02, "HSE06": 1.18}}, "uniform_reversal": {"by the layered hexagonal structure": {"motion": "Each buckled layer flattens, and buckles the other way.", "barrier_meV_per_formula_unit": {"r²SCAN+rVV10": 80.7, "r²SCAN": 91.6, "PBEsol": 98.4, "LDA": 99.1, "HSE06": 101.9}, "no_polarisation": {"r²SCAN+rVV10": "The gap falls under 0.15 eV on this route.", "r²SCAN": "The gap falls under 0.15 eV on this route.", "PBEsol": "The gap falls under 0.15 eV on this route.", "LDA": "The gap falls under 0.15 eV on this route."}, "reversed_state's_energy_meV_per_formula_unit": {"r²SCAN+rVV10": 0.1, "r²SCAN": 0.1, "PBEsol": -0.1, "LDA": -0.1}, "r²SCAN+rVV10": {"images": {"energy_meV_per_formula_unit": [0.0, 5.6, 21.2, 43.0, 65.6, 80.8, 82.7, 83.0, 66.6, 43.4, 21.3, 5.7, 0.1], "largest_force_left_eV_per_A": 0.06}}, "top": {"r²SCAN+rVV10": {"a_A": 3.449, "c_A": 4.487, "c_over_a": 1.301, "mean_u": 0.5173, "least_and_most_buckling_of_a_column_A": [-0.08, -0.07], "volume_per_cation_site_A3": 23.12, "by_element": {"Zn": {"coordination": 4.3, "bond_A": 2.022, "bader_charge_e": 1.3}, "Mn": {"coordination": 4.7, "bond_A": 2.097, "bader_charge_e": 1.46}, "O": {"coordination": 4.4, "bond_A": 2.04, "bader_charge_e": -1.34}}, "moment_muB": 59.5}, "gap_eV": {"r²SCAN+rVV10": 0.0, "HSE06": 0.94}}}}, "lowest_free_path_found": {"search": "PET-MAD relaxed 10 paths, towards 1 reversed state. The one that was kept, by its r²SCAN+rVV10 top, began as the route by the layered hexagonal structure, taken by single columns. It has 17 high summits in PET-MAD, of which r²SCAN+rVV10 refined 5.", "barrier_meV_per_formula_unit": {"r²SCAN+rVV10": 62.7, "r²SCAN": 58.0, "PBEsol": 55.9, "LDA": 63.3, "HSE06": 53.1}, "r²SCAN+rVV10": {"barrier_eV_per_cell": 3.01, "barrier_over_the_lowest_uniform_one": 0.78, "columns_at_the_top": {"under a fifth of the way": 18, "on their way": 1, "over four fifths of the way": 5}}, "top": {"r²SCAN+rVV10": {"a_A": 3.294, "c_A": 5.227, "c_over_a": 1.587, "mean_u": 0.4374, "least_and_most_buckling_of_a_column_A": [-0.59, 0.65], "volume_per_cation_site_A3": 24.56, "by_element": {"Zn": {"coordination": 3.9, "bond_A": 1.967, "bader_charge_e": 1.28}, "Mn": {"coordination": 4.0, "bond_A": 2.035, "bader_charge_e": 1.44}, "O": {"coordination": 3.9, "bond_A": 1.982, "bader_charge_e": -1.32}}, "moment_muB": 60.0}, "gap_eV": {"r²SCAN+rVV10": 0.02, "HSE06": 1.13}}}, "changes": {"from": "ZnO, stress-free", "the barrier to uniform reversal by the layered hexagonal structure, in meV per formula unit": {"r²SCAN+rVV10": -26.9, "r²SCAN": -27.2, "PBEsol": -23.3, "LDA": -25.3, "HSE06": -29.3, "methods_agree_on_the_sign": "yes"}, "the barrier on the lowest free path found, in meV per formula unit": {"r²SCAN+rVV10": -4.2, "r²SCAN": -3.9, "PBEsol": -3.9, "LDA": -3.9, "HSE06": -2.6, "methods_agree_on_the_sign": "yes"}}, "r²SCAN+rVV10_structure_at_the_top_by_the_layered_hexagonal_structure": {"cell_A": [[10.348, 0.0, 0.0], [0.0, 11.949, 0.0], [0.0, 0.0, 8.974]], "fractional_positions": {"Zn": "0.9980 0.0035 0.9653; 0.1619 0.2522 0.9665; 0.9996 0.1660 0.2165; 0.1659 0.4152 0.2158; 0.9976 0.0011 0.4662; 0.1627 0.2497 0.4647; 0.9971 0.1673 0.7151; 0.1614 0.4163 0.7148; 0.9992 0.4984 0.9654; 0.9993 0.6667 0.2163; 0.1632 0.9191 0.2166; 0.9987 0.5005 0.4655; 0.1628 0.7507 0.4637; 0.9974 0.6656 0.7149; 0.1620 0.9173 0.7145; 0.3307 0.1688 0.2151; 0.4998 0.4147 0.2140; 0.5026 0.2487 0.4645; 0.3315 0.4986 0.9622; 0.5024 0.7476 0.9648; 0.5004 0.9185 0.2159; 0.5024 0.7511 0.4661; 0.5032 0.9164 0.7152; 0.8348 0.2511 0.9645; 0.6687 0.1647 0.2181; 0.6693 0.9990 0.4644; 0.8332 0.2488 0.4672; 0.6700 0.1646 0.7143; 0.8352 0.4165 0.7137; 0.6699 0.5024 0.9663; 0.8340 0.7495 0.9640; 0.8365 0.9171 0.2168; 0.6686 0.4997 0.4650; 0.8353 0.7512 0.4672; 0.6708 0.6684 0.7131; 0.8353 0.9168 0.7146", "Mn": "0.1607 0.7503 0.9678; 0.3322 0.9988 0.9659; 0.5029 0.2506 0.9707; 0.3331 0.9990 0.4657; 0.3299 0.1695 0.7163; 0.5057 0.4176 0.7183; 0.3332 0.6657 0.2162; 0.3319 0.4961 0.4680; 0.3331 0.6699 0.7151; 0.6707 0.9975 0.9677; 0.8355 0.4146 0.2180; 0.6692 0.6683 0.2185", "O": "0.9993 0.0021 0.2260; 0.1643 0.2495 0.2234; 0.9992 0.1660 0.4752; 0.1590 0.4135 0.4733; 0.9986 0.0023 0.7233; 0.1585 0.2526 0.7256; 0.9981 0.1681 0.9741; 0.1656 0.4177 0.9751; 0.0052 0.5028 0.2244; 0.1620 0.7535 0.2228; 0.9995 0.6653 0.4751; 0.1600 0.9150 0.4732; 0.9988 0.5008 0.7243; 0.1593 0.7528 0.7256; 0.9926 0.6616 0.9739; 0.1592 0.9204 0.9758; 0.3328 0.0014 0.2255; 0.5005 0.2479 0.2240; 0.3323 0.1730 0.4737; 0.5068 0.4136 0.4769; 0.3326 0.9949 0.7220; 0.5066 0.2456 0.7271; 0.3270 0.1707 0.9745; 0.5012 0.4233 0.9720; 0.3335 0.4934 0.2263; 0.4998 0.7558 0.2263; 0.3323 0.6713 0.4739; 0.5061 0.9157 0.4755; 0.3275 0.4966 0.7209; 0.5072 0.7514 0.7226; 0.3363 0.6643 0.9731; 0.5004 0.9111 0.9735; 0.6681 0.9985 0.2242; 0.8341 0.2444 0.2286; 0.6672 0.1647 0.4724; 0.8337 0.4159 0.4738; 0.6692 0.9996 0.7248; 0.8325 0.2510 0.7209; 0.6742 0.1679 0.9777; 0.8336 0.4157 0.9747; 0.6621 0.4970 0.2236; 0.8395 0.7536 0.2282; 0.6683 0.6658 0.4731; 0.8338 0.9168 0.4748; 0.6756 0.5046 0.7255; 0.8347 0.7519 0.7209; 0.6689 0.6677 0.9753; 0.8407 0.9125 0.9745"}}, "notes_on_the_results": {"doubts": ["In the wurtzite phase our DFT code warned of lower_energy_magnetic_state.", "In r²SCAN+rVV10 the wurtzite phase has almost no gap, for which these k-points are few.", "In images of the route by the layered hexagonal structure, our DFT code warned of lower_energy_magnetic_state.", "In r²SCAN+rVV10 the top of the route by the layered hexagonal structure has almost no gap, for which these k-points are few.", "In the free path's top our DFT code warned of lower_energy_magnetic_state.", "In r²SCAN+rVV10 the free path's top has almost no gap, for which these k-points are few."]}, "run_times": ["one route's r²SCAN+rVV10 relaxations and elastic bands in our DFT code, with starts and steps from PET-MAD (96 atoms): 1,506 s on 8 vCPUs (AMD EPYC 9755).", "a search for paths with PET-MAD, and its r²SCAN+rVV10 saddles in our DFT code, 2 runs (96 atoms): 2,235 to 5,801 s each on 16 vCPUs (AMD EPYC 9755, Intel Xeon 6975P-C).", "r²SCAN+rVV10 single points in our DFT code, with a search for lower electronic states and Bader charges (96 atoms): 1,881 s on 8 vCPUs (AMD EPYC 9755).", "the phases, bands and saddle relaxed again in r²SCAN, in our DFT code, with steps from PET-MAD (96 atoms): 780 s on 8 vCPUs (AMD EPYC 9755).", "r²SCAN single points in our DFT code, with a search for lower electronic states (96 atoms): 1,662 s on 8 vCPUs (AMD EPYC 9755).", "the phases, bands and saddle relaxed again in PBEsol, in our DFT code, with steps from PET-MAD (96 atoms): 1,193 s on 8 vCPUs (AMD EPYC 9755).", "PBEsol single points in our DFT code, with a search for lower electronic states (96 atoms): 1,001 s on 8 vCPUs (AMD EPYC 9755).", "the phases, bands and saddle relaxed again in LDA, in our DFT code, with steps from PET-MAD (96 atoms): 1,890 s on 8 vCPUs (AMD EPYC 9755).", "LDA single points in our DFT code, with a search for lower electronic states (96 atoms): 1,074 s on 8 vCPUs (AMD EPYC 9755).", "HSE06 single points in our DFT code, with a search for lower electronic states (96 atoms): 110 s on one H100.", "r²SCAN+rVV10 single points in our DFT code, with a search for lower electronic states and Berry phases (96 atoms): 2,528 s on 8 vCPUs (AMD EPYC 9755).", "r²SCAN single points in our DFT code, with a search for lower electronic states and Berry phases (96 atoms): 2,234 s on 8 vCPUs (AMD EPYC 9755).", "PBEsol single points in our DFT code, with a search for lower electronic states and Berry phases (96 atoms): 1,119 s on 8 vCPUs (AMD EPYC 9755).", "LDA single points in our DFT code, with a search for lower electronic states and Berry phases (96 atoms): 1,393 s on 8 vCPUs (AMD EPYC 9755)."]}